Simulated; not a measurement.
{"formula": "Ba4Pd3ThO12", "space_group": "R-3m", "property": "electric field gradients and quadrupole couplings", "method": {"name": "r²SCAN", "program": "dft", "known_error": "In our tests on 74 crystals, 83 quadrupole couplings of various elements lay typically 10% from the measured ones, and within 25% four times in five, though small ones can be far off."}, "notes": ["The gradients are for atoms at rest. Vzz is the tensor's principal value of largest size. A coupling is the size of eQVzz/h, for the isotope's tabulated quadrupole moment Q (Stone, IAEA, INDC(NDS)-0833, 2021). A site's number counts its element's sites in the structure's order.", "Spin–orbit coupling is left out, which can move the gradients at and beside Th. In our tests it moved some heavy elements' by next to nothing, and Bi's in Bi₂Se₃ by over half.", "We haven't compared a gradient at Th with measurement, so the known error doesn't cover it.", "The remaining notes are on the crystal's structure and ground state.", "In our tests on compounds of Rh, Ir, Pd, Pt or Au with oxygen or a halogen, the gap in r²SCAN was typically 30 to 50% narrower than HSE06's, which may itself be too wide."], "caution": "Some of these results are doubtful; see the notes after them.", "values": {"sites": {"Ba1": {"Vzz_1e21_V_per_m2": 6.55, "asymmetry": 0.0, "isotope": "137Ba", "quadrupole_coupling_size_MHz": 37.4, "highest_NQR_line_MHz": 18.7}, "Ba2": {"Vzz_1e21_V_per_m2": 7.97, "asymmetry": 0.0, "isotope": "137Ba", "quadrupole_coupling_size_MHz": 45.5, "highest_NQR_line_MHz": 22.7}, "Pd1": {"Vzz_1e21_V_per_m2": null}, "Pd2": {"Vzz_1e21_V_per_m2": null}, "Th": {"Vzz_1e21_V_per_m2": -12.2, "asymmetry": 0.0, "isotope": "229Th", "quadrupole_coupling_size_MHz": 915, "highest_NQR_line_MHz": 274}, "O1": {"Vzz_1e21_V_per_m2": -12.2, "asymmetry": 0.19, "Vzz_axis": "at right angles to c", "isotope": "17O", "quadrupole_coupling_size_MHz": 7.56, "highest_NQR_line_MHz": 2.25}, "O2": {"Vzz_1e21_V_per_m2": 11.0, "asymmetry": 0.02, "Vzz_axis": "towards a neighbouring Pd", "isotope": "17O", "quadrupole_coupling_size_MHz": 6.84, "highest_NQR_line_MHz": 2.05}}}, "structure": {"cell": {"a": 5.87, "c": 30.585}, "sites": [["Ba", "6c", 0, 0, 0.2217], ["Ba", "6c", 0, 0, 0.3705], ["Pd", "3a", 0, 0, 0], ["Pd", "6c", 0, 0, 0.0861], ["Th", "3b", 0, 0, 0.5], ["O", "18h", 0.1525, 0.8475, 0.9579], ["O", "18h", 0.1592, 0.8408, 0.1221]], "relaxed_in": "r²SCAN", "starting_structure": "a guess, made by putting other elements into another crystal's structure, and relaxing or resizing it with learned potentials"}, "ground_state": {"method": "r²SCAN", "program": "dft", "energy_above_hull_meV_per_atom": 4, "magnetic_order": "none"}, "notes_on_the_results": {"notes": ["In 10²¹ V/m², Vzz comes out as +1.23 (asymmetry 0.00) at Pd1 and −0.01 (asymmetry 0.00) at Pd2. That isn't given as a value, since it's what is left of large parts that cancel, on which our codes have disagreed.", "By Löwdin's projections, O1's p orbital along the axis of Vzz holds 1.83 electrons, and the two across it 1.54 each on average; O2's p orbital along the axis of Vzz holds 1.43 electrons, and the two across it 1.74 each on average. These counts move charge from anions to cations, so they compare only between sites with like neighbours, and to about 0.03 electron. In our tests such counts followed large changes of a gradient, but not always those of about 10%."]}, "run_times": {"this_property": ["r²SCAN single point with electric field gradients (20 atoms, 196 k-points): 42 s on 4 vCPUs (Intel Xeon).", "r²SCAN single point (20 atoms, 196 k-points): 27 s on 4 vCPUs (Intel Xeon).", "Together these used 4.6 vCPU-minutes."]}}